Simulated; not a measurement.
{"step": "AlBrI3* → AlI3* + Br*", "face": "D0₂₃-ZrAl₃(110)", "about": "Part of a network of reactions for the thermal atomic layer deposition of ZrAl3 on itself. The slab was cut from the crystal at rev-vdW-DF2's lattice (a = 4.007, c = 17.296 Å), and is 8.6 Å thick, with its lowest 57% of atoms held and Al outermost. In rev-vdW-DF2 it had the lowest surface energy of 26 endings of 5 low-index faces that aren't polar, each in its smallest cell, at chemical potentials midway between those of the film's equilibria with its two neighbouring solids. In rev-vdW-DF2's tests of this slab with Cl, CO and an adatom, a finer k-mesh than the energies' moved an energy of adsorption by up to 0.03 eV (1.9%), a wider cell (where the site was the same) by 0.01 eV (0.7%), and more held layers by 0.05 eV (3.6%), where the percentages are of those energies' mean size. The film is taken to be this form of the crystal, though it may grow in another, or be amorphous.", "method": "Plane-wave PAW DFT in our DFT code. rev-vdW-DF2 made the structures and vibrations, from starts that learned potentials proposed, and r²SCAN+rVV10, optB88-vdW and RPBE are single points on those structures. optB88-vdW is close kin to rev-vdW-DF2, so their agreement shows little, and RPBE has no dispersion, so it binds large fragments too weakly. A star marks what is adsorbed. Each fragment is alone in its cell on a clean face, where a film that grows is crowded and rough. Energies are electronic, with no zero-point energy unless they say so. The slab is Al66Zr18, with its lowest 48 atoms held, in a cell of 1.47 nm² by 27.5 Å, with a dipole correction. Its k-mesh is 2×2 shifted for structures and 3×3 shifted for energies, which are extrapolated from a Gaussian smearing of 0.2 eV. Each energy had a search for lower electronic states. rev-vdW-DF2's also tested for a magnet, and the other methods have spin only where it found one. Wavenumbers are with the slab held still, so by the reduced mass the stretch of a bond to one of its atoms is too low, by up to about half where that atom is much the lighter. Reactants and products are each at their lowest found, and apart, from runs that aren't among those timed here. For a metal complex that any cycle doses, a whole silane, H2, O2, O3 and N2O, that is only among the forms in which it lands from the gas. Atoms count as bonded within 1.22 times the sum of their covalent radii plus 0.1 Å, and hollows of different stacking aren't told apart.", "search": "The learned potential PET-MAD began 18 scans and 40 guesses with the bonds half made, and refined the lowest, which it also tried at 24 other places. Another learned potential climbed from 32 copies of the lowest tops. DFT tried 2 of the lowest paths, and a lower one may exist. Moves between sites and conformers are taken to be faster than the step. One calculator jumped between all these structures, which is the likely cause of any warning on its trajectory's energy.", "known_errors": ["Against 15 barriers of small molecules on Ru, Rh, Ir and NiAl, derived from measurements (three are those of functionals that match molecular beams, one of them RPBE), the mean absolute error was 0.41 eV (46% of the mean size) in rev-vdW-DF2, 0.50 (55%) in r²SCAN+rVV10, 0.35 (39%) in optB88-vdW and 0.16 (18%) in RPBE. On average rev-vdW-DF2 put the 7 from the gas 0.56 eV (77%) too low, the 5 splittings on the surface 0.29 eV (31%) too low and the 3 recombinations 0.28 eV (22%) too high. In rev-vdW-DF2, 29 differences between them of over 0.2 eV (0.87 on average) were 58% off, and 86% had the right sign. So rev-vdW-DF2 missed our pass mark (0.2 eV and 25%, with differences under 50% off and 85% right in sign). RPBE met it. Trends between faces are barely tested. No measured case had a halogen, a precursor or a large ligand, or was on Mo or a silicide.", "In all 26 whole reactions that were checked against tabulated enthalpies (of metal halides, carbonyls and RuO₄), all four methods put the way from the gaseous precursor to the film too far uphill, by a mean 1.6 to 1.9 eV a molecule (47% to 57% of the mean size). Their spread doesn't show this error, and how it's shared among the steps is unknown.", "A random 162 steps were searched again on PET-MAD alone, about three times as hard and from another seed. In rev-vdW-DF2 its top was over 0.1 eV lower (about 14% of a typical barrier) in 24, and that much higher in 11. Only 10 of the lower ones were converged saddles that lead to the products, and those were at most 0.5 eV lower.", "As a test of the program alone, VASP made r²SCAN+rVV10 single points on the same structures for 1099 steps of smaller fragments without spin. Its barriers differed from our DFT code's by a mean 0.004 eV (0.6% of their mean size), and by at most 0.03."], "outcome": "On the lowest proposed path DFT couldn't converge this step's saddle, so the barrier is only an estimate, which may be too high or too low. The top is no stationary point: DFT relaxed it with its reacting coordinates held where PET-MAD's path was highest, and with springs on any other bond within the adsorbate that was about to part. Its distances from the slab were held too, as a first relaxation slid away from that point or was otherwise unsound. ", "reaction_energy_eV": {"rev-vdW-DF2": -1.21, "r²SCAN+rVV10": -1.2, "optB88-vdW": -1.07, "RPBE": -1.03, "range": "0.18 eV, 16% of their mean size (0.14 eV without RPBE)", "signs": "agree"}, "in_rev-vdW-DF2": {"apart": {"AlBrI3*": "I to 1 Al (×3)", "AlI3*": "Al to 4 Al and 1 Zr; I to 1 Al (×3)", "Br*": "Br to 2 Al"}, "at_the_top": {"bonds_to_the_slab_Å": {"Br2–Al(s)": [2.51], "I3–Al(s)": [2.85], "I4–Al(s)": [2.72]}, "own_bonds_Å": {"Al1–Br2": 2.5, "Al1–I3": 2.68, "Al1–I4": 2.81, "Al1–I5": 2.56}, "bader_charge_e": -1.18, "bader_charges_e": {"Al1": 1.72, "Br2": -0.83, "I3": -0.7, "I4": -0.7, "I5": -0.67}, "work_function_eV": {"clean": 4.21, "with_it": 4.87}, "largest_move_of_a_slab_atom_Å": 0.1, "wavenumbers_cm-1": "56i 12 17 22 32 51 59 65 75 95 104 136 206 255 290", "structure_Å": "Al1 0.00 0.00 2.67; Br2 0.37 2.46 2.45; I3 -2.67 0.07 2.86; I4 0.41 -2.77 2.46; I5 0.86 0.01 5.09; Al(s) -0.20 2.36 0.01; Al(s) -2.15 0.33 0.07; Al(s) 0.91 -2.71 -0.22"}}, "notes": ["Past the top further bonds part, to give AlI2* + Br* + I*, so the path doesn't end at the equation's products, and any backward rate follows only from detailed balance."], "run_times": ["a search for a fragment's poses with the learned potential PET-MAD (89 atoms): 636 s on 16 vCPUs (Intel Xeon).", "a search for a step's saddles with the learned potential PET-MAD (89 atoms): 2,022 s on 16 vCPUs (AMD EPYC).", "rev-vdW-DF2 search for a saddle and its ends in our DFT code, with the learned potential PET-MAD choosing the steps, 3 runs (89 atoms): 366 to 3,643 s each on 16 vCPUs (AMD EPYC, Intel Xeon).", "rev-vdW-DF2 relaxation of a slab in our DFT code (84 atoms): 34 s on 16 vCPUs (Intel Xeon).", "rev-vdW-DF2 single point on a slab in our DFT code, with a search for lower electronic states, 3 runs (84 to 89 atoms): 20 to 419 s each on 16 vCPUs (AMD EPYC, Intel Xeon).", "r²SCAN+rVV10 single point on a slab in our DFT code, with a search for lower electronic states, 2 runs (84 to 89 atoms): 100 to 112 s each on 16 vCPUs (AMD EPYC).", "optB88-vdW single point on a slab in our DFT code, with a search for lower electronic states, 2 runs (84 to 89 atoms): 71 to 122 s each on 16 vCPUs (AMD EPYC, Intel Xeon).", "RPBE single point on a slab in our DFT code, with a search for lower electronic states, 2 runs (84 to 89 atoms): 30 to 40 s each on 16 vCPUs (AMD EPYC).", "searches for saddles and their ends with a learned potential, and not DFT (89 atoms): 30 s on one shared H100.", "rev-vdW-DF2 relaxation of a held top in our DFT code, with the learned potential PET-MAD choosing the steps (89 atoms): 93 s on 16 vCPUs (Intel Xeon).", "rev-vdW-DF2 force constants of an adsorbate by finite differences in our DFT code (89 atoms): 300 s on 16 vCPUs (AMD EPYC)."]}